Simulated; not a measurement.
{"formula": "BaAg2SnS4", "space_group": "I222", "property": "Bader charges", "method": {"name": "r²SCAN, with Bader's analysis of the density", "program": "our DFT code", "known_error": "In our tests on over 100 crystals, our DFT code's and VASP's mean charges of an element differed by 0.01 e in the median, and by about 0.3 e at most, in perchlorates, where our DFT code's match a calculation with all the electrons."}, "notes": ["A Bader charge is not an oxidation state: in a salt it's usually smaller, and in an alloy it also counts how the atoms share the space.", "Our own script averages the atoms' charges, and gives any maximum of the density on a bond between two like atoms of a non-metal or metalloid to those atoms.", "The values leave out spin–orbit coupling.", "The remaining notes are on the crystal's structure and ground state.", "r²SCAN puts Cu's and Ag's filled d levels too high, so such a compound's gap is typically 0.6 to 1.1 eV too narrow, and can close."], "values": {"mean_charges_e": {"Ag": 0.37, "Ba": 1.55, "Sn": 1.59, "S": -0.97}, "mean_basin_volumes_Å3": {"Ag": 22.0, "Ba": 27.2, "Sn": 17.4, "S": 28.6}}, "structure": {"cell": {"a": 6.862, "b": 7.232, "c": 8.188}, "sites": [["Ag", "4i", 0, 0, 0.3141], ["Ba", "2b", 0.5, 0, 0], ["Sn", "2d", 0, 0.5, 0], ["S", "8k", 0.2029, 0.3087, 0.1699]], "relaxed_in": "r²SCAN", "starting_structure": "a measured one from the Crystallography Open Database"}, "ground_state": {"method": "r²SCAN", "program": "our DFT code", "energy_above_hull_meV_per_atom": 0, "magnetic_order": "none"}, "run_times": {"this_property": ["Our DFT code, r²SCAN single point with Bader charges (8 atoms, 192 k-points): 14 s on 4 vCPUs (AMD EPYC)."]}}